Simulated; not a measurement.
{"formula": "Ag5PSe6", "space_group": "C2/m", "property": "optical response and colour of a metal", "method": {"name": "r²SCAN", "program": "dft", "known_error": "In our tests on 21 metals, its reflectance near 633 nm missed the measured one by 4 percentage points in the median, but by 19 to 28 in copper, TiN and AuAl₂, and in an earlier test by 38 in VN."}, "notes": ["The spectrum is that of independent particles, without local fields or spin–orbit coupling. The free electrons' damping isn't calculated, but taken as 0.1 eV. The transitions between bands are smeared by 0.1 eV, and their lifetimes, which would smooth peaks and dips, are left out.", "A reflectance is a flat surface's at normal incidence, and the colour is that of its mirror reflection in daylight. They and ε are means over polarisations. The film is free-standing and has that mean ε, and the sunlight is AM1.5G. The sphere is far smaller than the wavelength, and a value for a range is a mean over photon energy. The dip is the lowest clear local minimum from 390 to 750 nm, and its place is only rough.", "r²SCAN puts the filled d bands of Ag too high, so any transitions from them begin too low, in a true metal by some tenths of an eV.", "The lowest plasmon is taken as the first energy at which ε₁ rises through zero with an ε₂ under 2, or under 5 if that zero is sharp. The strongest peak of energy loss can lie far higher. Over 8 eV ε₁ often grazes zero, so the plasmon can be many eV wide, and another zero could have counted. Its energy hasn't been tested against measurement."], "values": {"unscreened_plasma_energy_of_free_electrons_eV": 2.71, "least_unscreened_plasma_energy_over_polarisations_eV": 2.37, "polarisation_of_plasmon_and_onset": "in the direction in which the crystal conducts best", "lowest_plasmon_eV": 16.18, "interband_onset_eV": null, "reflectance_percent": {"450 nm": 33, "550 nm": 29, "633 nm": 36, "650 nm": 40}, "permittivity_at_633_nm": {"ε1": 0.88, "ε2": 5.5}, "dip_in_reflectance": {"wavelength_nm": 570, "reflectance_percent": 27}, "interband_ε2": {"0.5 eV": 97, "0.75 eV": 46, "1 eV": 23, "1.25 eV": 14, "1.5 eV": 10, "2 eV": 5.4, "3 eV": 9.0, "5 eV": 7.4}, "colour_CIELAB": {"L*": 62, "a*": 2, "b*": -4, "C*": 5}, "sunlight_absorbed_by_an_opaque_piece_percent": 48, "daylight_through_a_10_nm_film_percent": 51, "width_of_hyperbolic_range_eV": 0.0, "absorption_of_a_small_sphere_in_water_um2_per_um3": {"400 to 700 nm": 19, "700 to 1350 nm": 9.3}, "mean_interband_ε2_from_800_to_2500_nm": 32}, "structure": {"cell": {"a": 6.874, "b": 11.525, "c": 6.722, "beta": 111.46}, "sites": [["Ag", "2a", 0, 0, 0], ["Ag", "4g", 0, 0.3432, 0], ["Ag", "4h", 0, 0.1728, 0.5], ["P", "2d", 0, 0.5, 0.5], ["Se", "4i", 0.2515, 0, 0.7009], ["Se", "8j", 0.2168, 0.3452, 0.7523]], "relaxed_in": "r²SCAN", "starting_structure": "a calculated one from the Alexandria database"}, "ground_state": {"method": "r²SCAN", "program": "dft", "energy_above_hull_meV_per_atom": 100, "magnetic_order": "none"}, "notes_on_the_results": {"notes": ["The free electrons' plasma energy is 2.71 eV (3.0 at 51° from a, 2.7 along b and 2.4 at 30° from c). The plasmon is given for light polarised in the direction in which the crystal conducts best. That polarisation's ε₁ first rises through zero at 2.03 eV, but with an ε₂ of 5.5 that is too damped to count as a plasmon. The lowest zero that is sharp, or has little loss, is the plasmon at 16.18 eV.", "Up to 8 eV, the mean ε₂ of the transitions between bands has a local peak of 12 at 3.7 eV. For light polarised in the direction in which the crystal conducts best, the ε₂ of the transitions between bands is already over 1 at 0.3 eV, the lowest energy that is looked at, so no onset is given. A clear window, in which it stays under 1 just above the plasmon, is looked for only where the plasmon lies under 5 eV.", "At 633 nm, by axis, ε is −1.8 + 4.2i along b, −1.1 + 5.6i at 54° from a and 5.5 + 6.8i at 32° from c. Depending on the polarisation, the reflectance runs from 29 to 41%, a contrast of 11 points by the unrounded values.", "Between 0.5 and 5 eV, a small sphere of it in water absorbs with its most prominent peak at 1.88 eV, where its cross-section for each volume is 31 μm² per μm³ and ε is −3.3 + 4.4i for the polarisation that absorbs most. By 5 eV that cross-section has risen further, to 65. The sphere's plasmon needs ε₁ near −3.5 and a small ε₂.", "From 1.11 eV to 2.06 eV, ε₁ is negative for one polarisation and positive for another, and that is the widest of several such stretches. But to count as hyperbolic it has to be larger in size than ε₂ in both, and no such range is 0.05 eV wide. Within that stretch it comes nearest at 1.90 eV, where ε is −2.9 + 4.3i along b and 4.6 + 6.9i at 33° from c."]}, "run_times": {"this_property": ["r²SCAN single point with independent-particle optics (12 atoms, 256 k-points, 128-point k-mesh for the optics, 170 bands, k·p interpolation between the k-points): 58 s on 16 vCPUs (Intel Xeon)."]}}